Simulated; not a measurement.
{"formula": "Sr2ScWO6", "space_group": "P-1", "property": "relaxed structure and formation energy", "method": {"name": "r²SCAN+U (U = 3 eV on W)", "program": "dft", "known_error": "On oxides and halides with a U in our tests, it missed measured formation enthalpies by 0.03 eV per atom and volumes by 1% on average. Its competing phases and elements may have used any of our builds. Put on one zero, their energies agreed within 0.13 meV per atom in nine of ten, but about one magnetic run in fifty ended in another state."}, "notes": ["A learned potential took the relaxation's first steps, and DFT finished it. No distortion of lower symmetry was looked for, except any that an order of spins or orbitals brings, so the crystal may be unstable against one.", "The values with spin–orbit coupling rest on a further run, with no atom moved and the spins started along c. All the others leave it out.", "The hull is built from a list of measured and predicted phases of these elements, in the same method. Most of those were relaxed by a learned potential and then loosely by DFT, which in a few left the potential's cell as it was.", "The energies of the metals with a U, and of O₂, F₂ and Cl₂, each have a shift that is fitted to measured formation enthalpies.", "A label such as O1 counts that element's sites, in the structure's order.", "The crystal's structure is within 0.1 Å of space group C2/m.", "The formation energy is relative to fcc Sr (ferromagnetic in r²SCAN, unlike the real metal; the moments lower that metal by about 8 meV per Sr atom), hcp Sc (ferromagnetic in r²SCAN, unlike the real metal; the moments lower that metal by about 40 meV per Sc atom), W's fitted energy and O₂'s fitted energy.", "Its gap is called direct or indirect in the zone of the magnetic cell, which is twice as large as the crystal's primitive cell and folds its bands.", "The formation energy isn't corrected for spin–orbit coupling.", "The gap in r²SCAN+U may be too narrow, but a U on Mo or W can also open a gap in a crystal that is really a metal.", "The magnetic orders were compared without spin–orbit coupling, which is strong on W, and can change which is lowest.", "r²SCAN+U can choose the wrong magnetic order, or give one to a crystal that really has none.", "A U can give moments to a compound with one d electron that really has none, as it does the metal SrVO₃, and VO₂, whose ions really pair.", "With a U, an order of the d orbitals can distort a crystal far more than it really does."], "caution": "Some of these results are doubtful; see the notes after them.", "values": {"formation_energy_eV_per_atom": -3.181, "energy_above_hull_meV_per_atom": 0, "band_gap_eV": 1.03, "gap_is_direct": false, "least_direct_gap_eV": 1.08, "density_g_per_cm3": 6.4, "volume_Å3_per_atom": 12.98, "magnetic_order": "antiferromagnetic", "kind_of_order_is_decided_in_this_method": true, "net_moment_μB_per_formula_unit": 0.0, "band_gap_with_spin_orbit_eV": 1.0, "dimensions_of_bonding": 3, "is_polar": false, "nearest_neighbours_Å": {"W–O": 1.91, "Sc–O": 2.08, "Sr–O": 2.55}, "neighbours": {"Sr": "11 O at 2.55 to 3.06 Å [1 more O at 3.20 Å]", "Sc": "6 O (4 at 2.08 and 2 at 2.11 Å) [ScO₆ octahedron]", "W": "6 O (2 at 1.91 and 4 at 2.01 Å) [WO₆ octahedron]", "O1": "1 W at 2.01 Å, 1 Sc at 2.08 Å (W–O–Sc 164°) and 4 Sr (2 at 2.61 and 2 at 3.06 Å)", "O2": "1 W at 2.01 Å, 1 Sc at 2.08 Å (W–O–Sc 165°) and 4 Sr (2 at 2.62 to 2.63 and 2 at 3.03 to 3.05 Å)", "O3": "1 W at 1.91 Å, 1 Sc at 2.11 Å (W–O–Sc 159°) and 3 Sr (1 at 2.55, 1 at 2.87 and 1 at 2.91 Å)"}, "shortest_distances_of_other_pairs_Å": {"Sr–Sc": 3.45, "Sr–W": 3.45, "Sr–Sr": 3.94, "Sc–W": 3.95}, "lowest_mixture_of_other_formulas": [{"formula": "Sr3WO6", "space_group": "Cc", "share_of_atoms": 0.433, "formation_energy_eV_per_atom": -2.989, "structure_is_from": "the Materials Project"}, {"formula": "Sr7W4O19", "space_group": "C2/m", "share_of_atoms": 0.3, "formation_energy_eV_per_atom": -2.918, "structure_is_from": "the Materials Project"}, {"formula": "Sc2O3", "space_group": "Ia-3", "share_of_atoms": 0.25, "formation_energy_eV_per_atom": -3.946, "structure_is_from": "the Materials Project"}, {"formula": "W", "share_of_atoms": 0.017}], "energy_above_that_mixture_meV_per_atom": -24}, "structure": {"cell": {"a": 5.654, "b": 5.661, "c": 5.662, "alpha": 119.35, "beta": 118.98, "gamma": 91.38}, "sites": [["Sr", "2i", 0.2424, 0.7507, 0.4921], ["Sc", "1a", 0, 0, 0], ["W", "1e", 0.5, 0.5, 0], ["O", "2i", 0.2173, 0.7085, 0.9989], ["O", "2i", 0.2219, 0.2203, 0.5089], ["O", "2i", 0.3266, 0.2589, 0.0603]], "relaxed_in": "r²SCAN+U (U = 3 eV on W)", "before_relaxation": {"source": "a calculated one from the Alexandria database", "space_group": "C2/m", "cell": {"a": 9.901, "b": 5.79, "c": 5.808, "beta": 125.91}, "sites": [["Sr", "4i", 0.2496, 0, 0.7596], ["Sc", "2a", 0, 0, 0], ["W", "2d", 0, 0.5, 0.5], ["O", "4i", 0.2611, 0, 0.3303], ["O", "8j", 0.0379, 0.2534, 0.7842]]}}, "notes_on_the_results": {"notes": ["The crystal's relaxation began in space group C2/m with 10 atoms in the primitive cell, and didn't keep that symmetry.", "Through its 11 O, Sr shares faces with 4 Sr, 3 Sc and 3 W, edges with 2 Sr, 1 Sc and 1 W, and corners with 10 Sr. Through its 6 O, Sc shares faces with 6 Sr, edges with 2 Sr, and corners with 6 W. Through its 6 O, W shares faces with 6 Sr, edges with 2 Sr, and corners with 6 Sc.", "Another structure of this formula, one from Alexandria in space group P-1, lies 3 meV per atom above the crystal, which counts as a tie, and has nearly the same volume.", "The lowest calculated mixture of competing phases rests on the fitted energy of W, with which that metal's compounds are usually off by 0.1 eV for each of its atoms, and seldom by over 0.3. Alloys and other metal-rich compounds of W are left out in r²SCAN+U, and one of them might lower the mixture.", "The pattern of the opposed spins is in doubt, since the order that was lowest in rougher runs seems to lack a change of structure by which the ground state gained.", "Occupations of the d shells' natural orbitals, out of 1 for each spin, with U = 3 eV on W: W, majority 0.96, 0.38, 0.35, 0.30 × 2 and minority 0.37, 0.35, 0.27 × 2, 0.24.", "The electrons with a U may settle in several states, and this is the lowest that a search found in this cell. The orbitals with a U have less symmetry than the starting structure, and the atoms were free to follow."]}, "run_times": {"relaxation_and_ground_state": ["The learned potential PET-MAD, first guess at the structure, which DFT may not use (10 atoms): 16 s on 4 vCPUs (AMD EPYC).", "r²SCAN+U single point, 16 runs: from 11 s (10 atoms, 5×5×5 k-mesh, light settings) to 19 s (20 atoms, 24 k-points, spin-polarised, light settings) on 4 vCPUs (AMD EPYC), summing to 3.9 min.", "r²SCAN+U single point, 36 runs (spin-polarised): from 7 s (10 atoms, 150 k-points, light settings) to 54 s (20 atoms, 150 k-points) on 16 vCPUs (AMD EPYC), summing to 10 min.", "r²SCAN+U search for the lowest filling of the orbitals, 3 runs (spin-polarised, light settings): from 16 s (20 atoms, 12 k-points) to 91 s (10 atoms, 3×3×3 k-mesh) on 4 vCPUs (AMD EPYC), summing to 2.9 min.", "r²SCAN+U relaxation, 11 runs (spin-polarised): from 12 s (10 atoms, 7×7×7 k-mesh, 2 steps) to 2.5 min (20 atoms, 75 k-points, 17 steps) on 16 vCPUs (AMD EPYC), summing to 10 min.", "r²SCAN+U single point with band energies, 3 runs (20 atoms, spin-polarised): from 16 s (24 k-points, bands at 14 k-points) to 54 s (192 k-points, bands at 142 k-points) on 16 vCPUs (AMD EPYC), summing to 1.9 min.", "r²SCAN+U+SOC single point with band energies (20 atoms, 24 k-points, bands at 14 k-points): 2.5 min on 16 vCPUs (AMD EPYC).", "Together these used 7.1 vCPU-hours."]}}